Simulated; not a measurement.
{"formula": "MnRhPdGe", "space_group": "I-4m2", "property": "altermagnetism and spin splitting", "method": {"name": "r²SCAN", "program": "dft", "known_error": "Its classing of a given order agreed with a second analysis for all 137 antiferromagnets in our tests, so it is as sure as the calculated order and structure."}, "notes": ["In the calculated order, spins are opposed in half of the Mn–Mn pairs at 4.26 Å and in all at 4.46 Å. The real crystal's pattern can be another.", "The remaining notes are on the crystal's structure and ground state.", "r²SCAN can give a metal moments that are too large, or that the real one lacks, and can choose the wrong order."], "caution": "The crystal's structure or ground state is in some doubt; see the notes after the results.", "values": {"is_altermagnet": false, "largest_spin_moment_within_a_sphere_μB": 3.99}, "structure": {"cell": {"a": 4.46, "c": 5.732}, "sites": [["Mn", "2a", 0, 0, 0], ["Rh", "2c", 0, 0.5, 0.25], ["Pd", "2d", 0, 0.5, 0.75], ["Ge", "2b", 0, 0, 0.5]], "relaxed_in": "r²SCAN", "starting_structure": "a calculated one from the Alexandria database"}, "ground_state": {"method": "r²SCAN", "program": "dft", "energy_above_hull_meV_per_atom": 95, "magnetic_order": "antiferromagnetic"}, "notes_on_the_results": {"notes": ["It isn't an altermagnet, since a translation takes one spin's atoms to the other's, which makes the two spins' bands the same at every k-point. None of the orders that were searched is one.", "The remaining notes are on the crystal's structure and ground state.", "The crystal's relaxation began in space group F-43m with 4 atoms in the primitive cell, and didn't keep that symmetry.", "Against the structure on which the magnetic orders were first compared, the lowest one's relaxation strains the crystal by up to 6.4%."]}}